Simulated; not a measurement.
{"formula": "Co2Rh", "space_group": "Cm", "property": "magnetic ground state among collinear orders", "method": {"name": "r²SCAN", "program": "dft", "known_error": "On metals of V to Ni other than oxides and halides in our tests, it told rightly whether a magnet has a net moment or is an antiferromagnet in 82 of 96, made strong magnets' net moments 14% too large on average, and gave moments to 13 of 22 that have no magnetic order. Its competing phases and elements may have used any of our builds. Put on one zero, their energies agreed within 0.13 meV per atom in nine of ten, but about one magnetic run in fifty ended in another state."}, "notes": ["The moments are spins alone, and a site's is that within a sphere whose radius is about 0.4 of its atom's shortest bond.", "A label such as Co1 counts that element's sites, in the structure's order.", "Moments that are too large can reverse the polarisation's sign, as they do in iron.", "r²SCAN puts the magnetic metals Cr, Fe and Co too low in energy beside many of their compounds, so one that has been made can seem unstable, most of all where that element is among its competing phases.", "In our tests r²SCAN made most magnetic metals' net moments too large, a few by over half. A weak moment can be several times too large, and even a large one may not be real."], "caution": "Some of these results are doubtful; see the notes after them.", "structure": {"cell": {"a": 9.365, "b": 2.624, "c": 6.055, "beta": 104.64}, "sites": [["Co", "2a", 0, 0, 0], ["Co", "2a", 0.0579, 0, 0.6084], ["Co", "2a", 0.3402, 0, 0.6707], ["Co", "2a", 0.6684, 0, 0.3469], ["Rh", "2a", 0.3914, 0, 0.2826], ["Rh", "2a", 0.717, 0, 0.9355]], "relaxed_in": "r²SCAN", "starting_structure": "a calculated one from the Alexandria database"}, "values": {"magnetic_order": "ferromagnetic", "kind_of_order_is_decided_in_this_method": true, "net_moment_μB_per_formula_unit": 4.6, "magnetisation_T": 1.49, "site_moments_μB": {"Co1": 2.09, "Co2": 2.02, "Co3": 2.08, "Co4": 2.1, "Rh1": 0.77, "Rh2": 0.77}, "spin_polarisation_at_fermi_level_percent": -58, "list_of_orders": [{"order": "parallel spins", "energy_meV_per_magnetic_atom": 0}, {"order": "spins opposed in none of the Co2–Co4 pairs at 2.48 Å, none of the Co3–Rh1 pairs at 2.51 Å, none of the Co1–Co3 pairs at 2.54 Å, none of the Co3–Co4 pairs at 2.56 Å and all of the Co1–Rh1 pairs at 2.56 Å (0.3 to 0.6 μB on Rh)", "energy_meV_per_magnetic_atom": 101}, {"order": "spins opposed in none of the Co2–Co4 pairs at 2.48 Å, none of the Co3–Rh1 pairs at 2.51 Å, all of the Co1–Co3 pairs at 2.54 Å, none of the Co3–Co4 pairs at 2.56 Å and none of the Co1–Rh1 pairs at 2.56 Å (0.8 μB on only half of the Rh)", "energy_meV_per_magnetic_atom": 130}, {"order": "spins opposed in all of the Co2–Co4 pairs at 2.48 Å, none of the Co1–Co3 pairs at 2.54 Å and none of the Co3–Co4 pairs at 2.56 Å (0.1 μB on Rh)", "energy_meV_per_magnetic_atom": 170}]}, "ground_state": {"method": "r²SCAN", "program": "dft", "energy_above_hull_meV_per_atom": 48}, "notes_on_the_results": {"notes": ["By their coarse meshes of k-points, the list's energies can be several meV off.", "The polarisation is averaged over about 0.1 eV, and is negative since it favours the minority spin.", "Another structure of this formula, one from Alexandria in space group C2/m, lies 38 meV per atom below the crystal.", "This is the lowest state found from 45 collinear starts. The list's distances and energies, per Co, are from rougher runs with fewer k-points, on the structure relaxed from parallel spins. With the two compared states relaxed and with the full k-points, the best other state lies 88 meV per Co higher. The list leaves out further states, from +145 up.", "The ground state leaves out spin–orbit coupling, which is strong on Rh, and can change or remove the moments, and with them the order and any gap."]}}